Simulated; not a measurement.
{"formula": "Mg14ZnCoO16", "space_group": "Pmmm", "property": "electronic permittivity and Born charges", "method": {"name": "HSE06 perturbation theory, with the ions held, on the structure from r²SCAN+U (U = 2.3 eV on Co), in its magnetic order and averaged over that order's domains", "program": "dft", "known_error": "In our tests of HSE06 on 15 magnetic insulators, beside four in which it gave no value or didn't finish, the electronic permittivity was typically 6% from the measured one, and no crystal's mean error was much over 10%, except in two compounds of Eu, whose values were 20 and 51% too high."}, "notes": ["The indices and the reflectance, at normal incidence, hold well below the gap and above the vibrations, and the polarisability is by Clausius and Mossotti's relation. A single permittivity is a mean over directions, and the single index and the reflectance follow from the mean electronic permittivity. The principal indices are listed lowest first, and the birefringence is their spread.", "Tensors have x along a and y in the plane of a and b, and a Born tensor is that of the atom at its site's listed position, with a row for each direction of the field. An element's sites are numbered in the structure's order.", "The structure's stability wasn't tested in HSE06.", "The remaining notes are on the crystal's structure and ground state.", "In our tests on oxides, the gap in r²SCAN with a U missed measured ones by 0.5 eV on average, and was about as often too wide as too narrow.", "r²SCAN+U can choose the wrong magnetic order, or give one to a crystal that really has none."], "structure": {"cell": {"a": 4.212, "b": 8.425, "c": 8.428}, "sites": [["Mg", "1a", 0, 0, 0], ["Mg", "1e", 0, 0.5, 0], ["Mg", "2o", 0.5, 0.25, 0], ["Mg", "2p", 0.5, 0.25, 0.5], ["Mg", "2s", 0.5, 0, 0.2502], ["Mg", "2t", 0.5, 0.5, 0.2503], ["Mg", "4u", 0, 0.2501, 0.2502], ["Zn", "1c", 0, 0, 0.5], ["Co", "1g", 0, 0.5, 0.5], ["O", "1b", 0.5, 0, 0], ["O", "1d", 0.5, 0, 0.5], ["O", "1f", 0.5, 0.5, 0], ["O", "1h", 0.5, 0.5, 0.5], ["O", "2m", 0, 0.25, 0], ["O", "2n", 0, 0.2499, 0.5], ["O", "2q", 0, 0, 0.2467], ["O", "2r", 0, 0.5, 0.2467], ["O", "4v", 0.5, 0.25, 0.2508]], "relaxed_in": "r²SCAN+U (U = 2.3 eV on Co)", "starting_structure": "a calculated one from the Materials Project"}, "values": {"electronic_permittivity": 3.17, "refractive_index": 1.78, "principal_refractive_indices": [1.773, 1.783, 1.786], "birefringence": 0.013, "reflectance_below_the_gap": 0.079, "electronic_polarisability_Å3_per_formula_unit": 30.0, "electronic_permittivity_tensor": [[3.19, 0, 0], [0, 3.18, 0], [0, 0, 3.14]], "born_charges_e": [{"site": "Mg1", "mean": 2.03, "tensor": [[1.98, 0, 0], [0, 1.99, 0], [0, 0, 2.13]]}, {"site": "Mg2", "mean": 2.05, "tensor": [[1.99, 0, 0], [0, 1.99, 0], [0, 0, 2.17]]}, {"site": "Mg3", "mean": 2.02, "tensor": [[2.0, 0, 0], [0, 2.0, 0], [0, 0, 2.05]]}, {"site": "Mg4", "mean": 1.99, "tensor": [[2.02, 0, 0], [0, 2.02, 0], [0, 0, 1.93]]}, {"site": "Mg5", "mean": 2.01, "tensor": [[2.01, 0, 0], [0, 2.0, 0], [0, 0, 2.01]]}, {"site": "Mg6", "mean": 2.01, "tensor": [[2.02, 0, 0], [0, 1.98, 0], [0, 0, 2.02]]}, {"site": "Mg7", "mean": 2.01, "tensor": [[1.99, 0, 0], [0, 2.01, 0.03], [0, 0.02, 2.01]]}, {"site": "Zn", "mean": 2.32, "tensor": [[2.36, 0, 0], [0, 2.41, 0], [0, 0, 2.18]]}, {"site": "Co", "mean": 2.06, "tensor": [[2.14, 0, 0], [0, 2.11, 0], [0, 0, 1.92]]}, {"site": "O1", "mean": -2.03, "tensor": [[-2.0, 0, 0], [0, -1.99, 0], [0, 0, -2.09]]}, {"site": "O2", "mean": -2.1, "tensor": [[-2.45, 0, 0], [0, -1.99, 0], [0, 0, -1.87]]}, {"site": "O3", "mean": -2.03, "tensor": [[-2.0, 0, 0], [0, -1.99, 0], [0, 0, -2.1]]}, {"site": "O4", "mean": -2.04, "tensor": [[-2.57, 0, 0], [0, -1.81, 0], [0, 0, -1.73]]}, {"site": "O5", "mean": -2.03, "tensor": [[-1.99, 0, 0], [0, -2.0, 0], [0, 0, -2.1]]}, {"site": "O6", "mean": -2.07, "tensor": [[-1.9, 0, 0], [0, -2.52, 0], [0, 0, -1.8]]}, {"site": "O7", "mean": -2.06, "tensor": [[-1.98, 0, 0], [0, -1.99, 0], [0, 0, -2.22]]}, {"site": "O8", "mean": -2.02, "tensor": [[-1.91, 0, 0], [0, -1.9, 0], [0, 0, -2.25]]}, {"site": "O9", "mean": -1.99, "tensor": [[-1.99, 0, 0], [0, -1.99, -0.01], [0, -0.01, -1.99]]}]}, "ground_state": {"method": "r²SCAN+U", "program": "dft", "energy_above_hull_meV_per_atom": 6, "magnetic_order": "antiferromagnetic"}, "run_times": {"this_property": ["HSE06 single point (64 atoms, 8 k-points, spin-polarised): 41 min on 16 vCPUs (Intel Xeon).", "HSE06 DFPT permittivity and Born charges with their ground state (64 atoms, 8 k-points, further k-points of its own for the field's response, spin-polarised): 30 min on 32 vCPUs (Intel Xeon).", "Together these used 27 vCPU-hours."]}}